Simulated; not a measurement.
{"formula": "HgCdGeSe4", "space_group": "I-4", "property": "Bader charges", "method": {"name": "r²SCAN+rVV10, with Bader's analysis of the density", "program": "our DFT code", "known_error": "In our tests on over 100 crystals, our DFT code's and VASP's mean charges of an element differed by 0.01 e in the median, and by about 0.3 e at most, in perchlorates, where our DFT code's match a calculation with all the electrons."}, "notes": ["A Bader charge is not an oxidation state: in a salt it's usually smaller, and in an alloy it also counts how the atoms share the space.", "Our own script averages the atoms' charges, and gives any maximum of the density on a bond between two like atoms of a non-metal or metalloid to those atoms.", "The values leave out spin–orbit coupling.", "The remaining notes are on the crystal's structure and ground state.", "Without spin–orbit coupling, a narrow gap in r²SCAN+rVV10 of a compound of Sb, Te, Hg or Tl can be too wide as well as too narrow.", "With spin–orbit coupling a gap in r²SCAN+rVV10 is usually too narrow, so it needn't be nearer the real one than the gap without."], "structure": {"cell": {"a": 5.726, "c": 11.283}, "sites": [["Hg", "2a", 0, 0, 0], ["Cd", "2c", 0, 0.5, 0.25], ["Ge", "2b", 0, 0, 0.5], ["Se", "8g", 0.1936, 0.2577, 0.6321]], "relaxed_in": "r²SCAN+rVV10", "starting_structure": "a calculated one from the Open Quantum Materials Database"}, "values": {"mean_charges_e": {"Hg": 0.41, "Cd": 0.77, "Ge": 1.01, "Se": -0.55}, "mean_basin_volumes_Å3": {"Hg": 26.3, "Cd": 21.5, "Ge": 15.9, "Se": 30.3}}, "ground_state": {"method": "r²SCAN+rVV10", "program": "our DFT code", "energy_above_hull_meV_per_atom": 0, "magnetic_order": "none"}, "run_times": {"this_property": ["Our DFT code, r²SCAN+rVV10 single point with Bader charges (7 atoms, 200 k-points): 48 s on 4 vCPUs (Intel Xeon)."]}}